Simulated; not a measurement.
{"formula": "Sr2Ir2Ge", "space_group": "C2/c", "property": "relaxed structure and formation energy", "method": {"name": "r²SCAN", "program": "our DFT code", "known_error": "On alloys and other crystals with few anions or none in our tests, it missed measured formation enthalpies by 0.05 eV per atom and volumes by 1.5% on average. Its competing phases and elements may have used any of our builds. Put on one zero, their energies agreed within 0.13 meV per atom in nine of ten, but about one magnetic run in fifty ended in another state."}, "notes": ["A learned potential took the relaxation's first steps, and DFT finished it. No distortion of lower symmetry was looked for, except any that an order of spins or orbitals brings, so the crystal may be unstable against one.", "The values with spin–orbit coupling rest on a further run, with no atom moved. All the others leave it out. In our tests on six compounds, our DFT code and VASP differed by 0.01 eV per atom on average in the coupling's effect on the formation energy.", "The hull is built from a list of measured and predicted phases of these elements, in the same method. Most of those were relaxed by a learned potential and then loosely by DFT, which in a few left the potential's cell as it was.", "In our tests the cohesive energies of 22 transition metals missed by 0.4 eV per atom on average, and a compound carries its elements' errors in proportion.", "The states at the Fermi level are averaged over about 0.1 eV.", "The formation energy is relative to fcc Sr (ferromagnetic in r²SCAN, unlike the real metal; the moments lower that metal by about 8 meV per Sr atom), fcc Ir and diamond Ge.", "Our list of phases has no other structure of this formula, so none was compared."], "values": {"formation_energy_eV_per_atom": -0.561, "energy_above_hull_meV_per_atom": 0, "cohesive_energy_eV_per_atom": 4.9, "band_gap_eV": 0.0, "states_at_fermi_level_per_eV_per_atom": 0.21, "unenhanced_sommerfeld_coefficient_mJ_per_K2_per_mol_of_atoms": 0.48, "density_g_per_cm3": 9.17, "volume_Å3_per_atom": 22.91, "magnetic_order": "none", "formation_energy_with_spin_orbit_eV_per_atom": -0.543, "band_gap_with_spin_orbit_eV": 0.0, "states_at_fermi_level_with_spin_orbit_per_eV_per_atom": 0.19, "dimensions_of_bonding": 3, "is_polar": false, "nearest_neighbours_Å": {"Ir–Ge": 2.54, "Sr–Ir": 3.11}, "neighbours": {"Sr": "6 Ir at 3.11 to 3.30 Å, 4 Ge at 3.23 to 3.92 Å and 5 Sr at 3.51 to 3.91 Å", "Ir": "2 Ge at 2.54 and 2.58 Å, 1 Ir at 2.57 Å and 6 Sr at 3.11 to 3.30 Å [1 more Ir at 3.25 Å]", "Ge": "4 Ir (2 at 2.54 and 2 at 2.58 Å) and 8 Sr at 3.23 to 3.92 Å"}, "shortest_distances_of_other_pairs_Å": {"Ge–Ge": 3.95}, "lowest_mixture_of_other_formulas": [{"formula": "Sr3Ir2Ge2", "space_group": "Pbcm", "share_of_atoms": 0.7, "formation_energy_eV_per_atom": -0.632, "structure_is_from": "Alexandria"}, {"formula": "SrIr2", "space_group": "P4_132", "share_of_atoms": 0.3, "formation_energy_eV_per_atom": -0.379, "structure_is_from": "our own calculations"}], "energy_above_that_mixture_meV_per_atom": -5}, "structure": {"cell": {"a": 9.849, "b": 6.149, "c": 7.703, "beta": 100.82}, "sites": [["Sr", "8f", 0.1463, 0.1356, 0.1382], ["Ir", "8f", 0.1377, 0.3514, 0.51], ["Ge", "4e", 0, 0.5703, 0.25]], "relaxed_in": "r²SCAN", "before_relaxation": {"source": "a calculated one from the Open Quantum Materials Database", "space_group": "C2/c", "cell": {"a": 9.931, "b": 6.179, "c": 7.759, "beta": 100.8}, "sites": [["Sr", "8f", 0.1467, 0.1345, 0.1392], ["Ir", "8f", 0.1374, 0.3521, 0.5099], ["Ge", "4e", 0, 0.5696, 0.25]]}}, "notes_on_the_results": {"notes": ["The relaxed crystal is itself among the listed phases, one from OQMD.", "No lower state came from starting with parallel spins.", "It has no gap, as the valence and conduction bands overlap, by at least 0.47 eV.", "With spin–orbit coupling it has no gap, as the valence and conduction bands overlap by at least 0.34 eV. Without it there is none, as they overlap by at least 0.47 eV. The two overlaps come from different k-points, so a change in them needn't all be the coupling's."]}, "run_times": {"relaxation_and_ground_state": ["The learned potential PET-MAD, first guess at the structure, which DFT may not use (10 atoms): 11 s on 4 vCPUs (AMD EPYC).", "Our DFT code, r²SCAN single point, 5 runs (10 atoms): from 16 s to 26 s (both of those: 144 k-points, spin-polarised, light settings) on 4 vCPUs, summing to 1.7 min.", "Our DFT code, r²SCAN relaxation (10 atoms, 192 k-points, 6 steps): 56 s on 4 vCPUs (Intel Xeon 6975P-C).", "Our DFT code, r²SCAN single point with band energies, 2 runs (10 atoms, 192 k-points): 23 s (bands at 13 k-points) and 63 s (bands at 283 k-points) on 4 vCPUs (Intel Xeon).", "Our DFT code, r²SCAN single point with density of states (10 atoms, 90 k-points, 720-point k-mesh for the density of states): 24 s on 4 vCPUs (Intel Xeon 6975P-C).", "Our DFT code, r²SCAN+SOC single point with density of states (10 atoms, 90 k-points, 720-point k-mesh for the density of states): 31 s on 16 vCPUs (AMD EPYC).", "Our DFT code, r²SCAN+SOC single point with band energies (10 atoms, 90 k-points, bands at 12 k-points): 29 s on 4 vCPUs (AMD EPYC 9R45).", "Together these used 29 vCPU-minutes."]}}